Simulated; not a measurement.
{"formula": "CaPtSn4", "space_group": "P2_1/m", "property": "Bader charges", "method": {"name": "r²SCAN, with Bader's analysis of the density", "program": "our DFT code", "known_error": "In our tests on over 100 crystals, our DFT code's and VASP's mean charges of an element differed by 0.01 e in the median, and by about 0.3 e at most, in perchlorates, where our DFT code's match a calculation with all the electrons."}, "notes": ["Sites are numbered by element in the order of the structure's list, and are given only where an element's atoms differ by 0.05 e or more.", "A Bader charge is not an oxidation state: in a salt it's usually smaller, and in an alloy it also counts how the atoms share the space.", "Our own script averages the atoms' charges, and gives any maximum of the density on a bond between two like atoms of a non-metal or metalloid to those atoms.", "Electrons between the atoms, as in an electride, count as an atom's unless the density has a maximum there.", "The values leave out spin–orbit coupling.", "The remaining notes are on the crystal's structure and ground state.", "r²SCAN puts grey tin, the reference for Sn, about 0.1 eV per atom too far below white tin, the metal (against the real difference in Mehl et al., arXiv:2010.07168). So a metal's formation energy can be about 0.1 eV too high for each Sn atom, as our fit to measured intermetallics also finds, with a wide scatter. That changes its energy above the hull only where elemental Sn is a competing phase."], "values": {"mean_charges_e": {"Ca": 1.39, "Pt": -1.33, "Sn": -0.02}, "charges_of_unlike_sites_e": {"Sn1": -0.29, "Sn2": 0.01, "Sn3": 0.11}, "mean_basin_volumes_Å3": {"Ca": 15.4, "Pt": 25.5, "Sn": 27.1}}, "structure": {"cell": {"a": 4.339, "b": 7.86, "c": 8.993, "beta": 103.32}, "sites": [["Ca", "2e", 0.3613, 0.25, 0.7364], ["Pt", "2e", 0.7135, 0.25, 0.4193], ["Sn", "2a", 0, 0, 0], ["Sn", "2e", 0.5543, 0.25, 0.1089], ["Sn", "4f", 0.1888, 0.0354, 0.3702]], "relaxed_in": "r²SCAN", "starting_structure": "a calculated one from the Alexandria database"}, "ground_state": {"method": "r²SCAN", "program": "our DFT code", "energy_above_hull_meV_per_atom": 106, "magnetic_order": "none"}, "run_times": {"this_property": ["Our DFT code, r²SCAN single point with Bader charges (12 atoms, 330 k-points): 14 s on 16 vCPUs (AMD EPYC)."]}}